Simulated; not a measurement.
{"formula": "CaMoO4", "space_group": "I4_1/a", "property": "relaxed structure and ground state", "method": {"name": "r²SCAN+rVV10", "program": "dft", "in_general": "The crystal is relaxed with density functional theory in a plane-wave PAW code, using r²SCAN+rVV10, with spin. That is r²SCAN, a meta-GGA functional, with the nonlocal rVV10 term for dispersion forces. DFT starts from a learned potential's guess (PET-MAD or PET-OMat) where that lies near the starting structure, and from the starting structure too where the guess goes far. A few collinear magnetic orders are tried wherever a moment survives, and the relaxation keeps the starting symmetry unless such an order lowers it. All this is at 0 K, for perfectly ordered crystals, without zero-point energy, spin–orbit coupling or a Hubbard U."}, "structure": {"origin_choice": 2, "cell": {"a": 5.203, "c": 11.302}, "sites": [["Ca", "4a", 0, 0.25, 0.125], ["Mo", "4b", 0, 0.25, 0.625], ["O", "16f", 0.1527, 0.0075, 0.7104]], "relaxed_in": "r²SCAN+rVV10", "starting_structure": "a measured one from the Crystallography Open Database", "before_relaxation": {"space_group": "I4_1/a", "origin_choice": 2, "cell": {"a": 5.224, "c": 11.428}, "sites": [["Ca", "4a", 0, 0.25, 0.125], ["Mo", "4b", 0, 0.25, 0.625], ["O", "16f", 0.1481, 0.0066, 0.7094]]}}, "values": {"volume_Å3_per_atom": 12.75, "density_g_per_cm3": 4.34, "formation_energy_eV_per_atom": -2.795, "cohesive_energy_eV_per_atom": 6.06, "band_gap_eV": 3.78, "least_direct_gap_eV": 3.78, "magnetic_order": "none"}, "measured": ["Measured at 298 K: a = 5.224 Å and c = 11.428 Å (Murai et al., Journal of Mineralogical and Petrological Sciences, 2023; COD 1570754). The relaxed volume is 1.9% smaller. In the measured cell, the relaxed fractional coordinates put every atom within 0.03 Å of its measured place."], "notes_on_the_results": {"notes": ["Relaxed CaMoO₄: space group I4_1/a, 12 atoms in the primitive cell, 12.75 Å³ per atom, 4.34 g/cm³", "Neighbours: Ca has 8 O (4 at 2.43 and 4 at 2.45 Å) [CaO₈ triangular dodecahedron]. Mo has 4 O at 1.78 Å [MoO₄ tetrahedron, angles 107 to 114°]. O has 1 Mo at 1.78 Å and 2 Ca at 2.43 and 2.45 Å. The shortest Ca–Mo distance is 3.68 Å, Ca–Ca 3.84 Å and Mo–Mo 3.84 Å.", "Formation energy: −2.795 eV per atom, from fcc Ca (space group Fm-3m), bcc Mo (space group Im-3m) and O₂ molecules.", "Magnetism: no moments survive from a start with parallel spins.", "Band gap (r²SCAN+rVV10): 3.78 eV, direct, at Γ."]}, "run_times": {"this_calculation": ["r²SCAN+rVV10 single point, 2 runs (12 atoms): 10 s (245 k-points) and 23 s (75 k-points, spin-polarised) on 4 vCPUs (Intel Xeon).", "r²SCAN+rVV10 relaxation (12 atoms, 75 k-points, 5 steps): 35 s on 4 vCPUs (Intel Xeon).", "r²SCAN+rVV10 single point with band energies (12 atoms, 75 k-points, bands at 80 k-points): 10 s on 16 vCPUs (Intel Xeon).", "r²SCAN+rVV10 single point with band energies (12 atoms, 75 k-points, bands at 3 k-points): 6 s on 4 vCPUs (Intel Xeon).", "Together these used 7.6 vCPU-minutes."]}}